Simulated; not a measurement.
{"formula": "Pb3Po2Br2", "space_group": "C2/m", "property": "effective masses", "method": {"name": "r²SCAN+rVV10 without spin–orbit coupling or phonons, as the bare bands' conductivity masses, averaged over each edge's carriers at 300 K", "program": "The DFT code and BoltzTraP2 26.3.1", "known_error": "In our tests on two lead chalcogenides, of whose gaps spin–orbit coupling takes much, masses without it were about four times the measured ones or more."}, "notes": ["A carrier's mass is the harmonic mean over directions.", "The distance to the next band is the least at one k-point, among the states within 0.1 eV of the edge.", "Coordinates of k are in the reciprocal axes of the conventional cell.", "The remaining notes are on the crystal's structure and ground state.", "Nearly all the compounds of Po from which the hull is built are copies of like elements' compounds, so a missing competing phase is likelier than usual.", "Without spin–orbit coupling, the gap in r²SCAN+rVV10 of a compound of Pb, Bi or Po can be far wider than the real one, as it is in PbTe and Bi₂Te₃.", "With spin–orbit coupling a gap in r²SCAN+rVV10 is usually too narrow, so it needn't be nearer the real one than the gap without."], "caution": "Some of these results are doubtful; see the notes after them.", "values": {"electron_mass_mₑ": 0.22, "electron_masses_by_direction_mₑ": {"along b": 0.12, "at 4° from a": 0.25, "at 4° from the normal to the ab plane": 0.74}, "electron_density_of_states_mass_mₑ": 0.4, "effective_density_of_conduction_states_at_300_K_per_cm3": 6.4e+18, "conduction_bottom_at": "near k = (0.88, 0, 0.18)", "distance_to_the_next_conduction_band_eV": 0.57, "hole_mass_mₑ": 0.21, "hole_masses_by_direction_mₑ": {"along b": 0.11, "at 10° from a": 0.21, "at 10° from the normal to the ab plane": 3.2}, "hole_density_of_states_mass_mₑ": 0.4, "effective_density_of_valence_states_at_300_K_per_cm3": 6.3e+18, "valence_top_at": "zone-boundary point k = (1, 0, −0.5)", "distance_to_the_next_valence_band_eV": 0.68}, "structure": {"cell": {"a": 15.042, "b": 4.621, "c": 7.555, "beta": 101.52}, "sites": [["Pb", "2a", 0, 0, 0], ["Pb", "4i", 0.2599, 0, 0.7729], ["Po", "4i", 0.3831, 0, 0.1674], ["Br", "4i", 0.126, 0, 0.3649]], "relaxed_in": "r²SCAN+rVV10", "starting_structure": "a guess, made by putting other elements into another crystal's structure, with its cell estimated from like compounds, by learned potentials and a fit to DFT's volumes"}, "ground_state": {"method": "r²SCAN+rVV10", "program": "dft", "energy_above_hull_meV_per_atom": 47, "magnetic_order": "none"}, "notes_on_the_results": {"notes": ["Spin–orbit coupling, which is left out, takes much of HSE06's gap, so the real masses may be far from these, and even several times lighter.", "Spin–orbit coupling may invert these bands, which would make these masses false."]}, "run_times": {"this_property": ["r²SCAN+rVV10 single point with band energies, 5 runs (7 atoms, 96 k-points): from 16 s (bands at 64 k-points) to 35 s (bands at 320 k-points) on 16 vCPUs (Intel Xeon), summing to 2.2 min.", "r²SCAN+rVV10 single point with band energies, 2 runs (7 atoms, 96 k-points): 41 s (bands at 1 k-point) and 43 s (bands at 24 k-points) on 4 vCPUs (Intel Xeon).", "BoltzTraP2, band interpolation and Boltzmann transport (7 atoms, 2 bands, 581 irreducible k-points): 25 s on 4 vCPUs (AMD EPYC).", "Together these used 42 vCPU-minutes."]}}